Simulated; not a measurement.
{"formula": "ThO2", "space_group": "Fm-3m", "property": "an insulator's quasiparticle gap, as photoemission measures it", "method": {"name": "G₀W₀, starting from the crystal as relaxed in r²SCAN", "program": "dft", "settings": {"start": "PBE"}, "as_run": ["G₀W₀ from PBE, by the DFT code, on the structure that r²SCAN relaxed in the DFT code, with the screening's full dependence on frequency and without spin–orbit coupling or phonons. G₀W₀'s gap includes the effect of the self-energy's off-diagonal terms."], "by_quantity": ["band gap, least direct gap: G₀W₀ from PBE"], "in_general": "One step of many-body perturbation theory corrects a starting functional's band edges for screened exchange and correlation. Excitons, phonons and spin–orbit coupling, which usually lower absorption edges, are left out. Started from r²SCAN it averaged 0.1 eV above 24 simple solids' measured gaps, and started from HSE06 0.3, scattering by 0.2. Those tests extrapolated the basis, where this calculation takes the DFT code's correction for it, and their errors needn't hold where compact d or f levels form a band edge. None of these tests had the self-energy's off-diagonal terms. The DFT code calculates the quasiparticle levels. Our own scripts extrapolate them in k-points, apply the DFT code's correction for the incomplete basis and the effect of its off-diagonal terms, interpolate the corrections onto the crystal's denser bands, and for heavy atoms may estimate spin–orbit coupling from its effect in r²SCAN.", "caveats": ["One step of GW depends on its start. From PBE it usually leaves gaps too narrow, most with shallow filled d levels, or where it more than doubles PBE's gap."]}, "caution": "Some of these results are doubtful; see the notes after them.", "values": {"band_gap_by_G₀W₀_from_PBE_in_eV": 6.39, "least_direct_gap_by_G₀W₀_from_PBE_in_eV": 6.48, "excess_of_the_least_direct_gap_over_the_band_gap_by_G₀W₀_from_PBE_in_eV": 0.09}, "structure": {"cell": {"a": 5.602}, "sites": [["Th", "4a", 0, 0, 0], ["O", "8c", 0.25, 0.25, 0.25]], "relaxed_in": "r²SCAN", "starting_structure": "a measured one from the Crystallography Open Database"}, "notes_on_the_results": {"notes": ["G₀W₀ from PBE, by the DFT code, on the structure that r²SCAN relaxed in the DFT code, with the screening's full dependence on frequency and without spin–orbit coupling or phonons. G₀W₀'s gap includes the effect of the self-energy's off-diagonal terms.", "Band gap by G₀W₀: 6.39 eV, indirect, from a point near k = (0.52, 0.52, 0) to a point near k = (0.66, 0.66, 0). At their nearest, the two edges' k-points lie 0.22 Å⁻¹ apart. The least direct gap is 6.48 eV, at a point near k = (0.6, 0.6, 0). Here k is in the reciprocal axes of the conventional cell.", "In PBE, G₀W₀'s two edge states lie 4.47 eV apart. With bare exact exchange in place of PBE's exchange and correlation they would lie 16.3 eV apart, so screening and the bands' mixing together take back 9.9 eV. The quasiparticles' weights Z are 0.77 at the top and 0.80 at the bottom.", "Convergence: 125 k-points, with the screening and the empty bands cut off at 100 eV, give an unconverged 6.56 eV between the two states that form the edges once the basis is corrected, but before the bands mix. Extrapolating the mesh, from 64 and 125 points, changes that by −0.01 eV. The DFT code's own correction for the incomplete basis, taken from two further runs on that finer mesh, one without it and one with it and with the program's own choice of bands and screening cutoff, changes it by +0.07 eV. The self-energy's off-diagonal terms, which let the bands mix, are from one more run on that mesh, with more bands, and change the gap by −0.23 eV. An edge lies between the mesh's points, where the correction is interpolated. The numerical error is about ±0.36 eV, mostly from the basis. That error's share from the basis isn't measured for this crystal, but is taken as 40% of the correction, and at least 0.25 eV. That of the mixing is taken as 2% of the gap.", "PBE can mix the empty f levels of Th with the d levels, which the off-diagonal terms can undo. The weights Z, the gaps between the same states and any remark on the bands' order are for the states before they mix. The compact f levels of Th converge very slowly with the basis in GW, so where they form a band edge, the gap rests on the DFT code's correction for that basis, and may be off by a few tenths of an eV. Spin–orbit coupling changes r²SCAN's gap by under 0.02 eV.", "The self-energy's off-diagonal terms, which G₀W₀ usually leaves out, are included here. They change its band gap by −0.23 eV, and that figure may be off by an amount that isn't measured for this crystal. But for Th their effect is less sure, and may be overstated."], "on_the_method": {"caveats": ["PBE can mix the empty f levels of Th with the d levels, which the off-diagonal terms can undo. The weights Z, the gaps between the same states and any remark on the bands' order are for the states before they mix. The compact f levels of Th converge very slowly with the basis in GW, so where they form a band edge, the gap rests on the DFT code's correction for that basis, and may be off by a few tenths of an eV.", "The self-energy's off-diagonal terms, which G₀W₀ usually leaves out, are included here. They change its band gap by −0.23 eV, and that figure may be off by an amount that isn't measured for this crystal. But for Th their effect is less sure, and may be overstated.", "An edge lies between the mesh's points, where the correction is interpolated. The numerical error is about ±0.36 eV, mostly from the basis. That error's share from the basis isn't measured for this crystal, but is taken as 40% of the correction, and at least 0.25 eV. That of the mixing is taken as 2% of the gap."], "uncertainty_of_the_calculation": {"band gap": "0.36 eV"}}}, "run_times": {"this_calculation": ["G₀W₀@PBE quasiparticle energies with their ground state, 2 runs (3 atoms, 112 bands, 100 eV screening cutoff): 5 s (4×4×4 k-mesh) and 13 s (5×5×5 k-mesh) on 4 vCPUs (AMD EPYC).", "G₀W₀@PBE quasiparticle energies without the basis correction, with their ground state (3 atoms, 5×5×5 k-mesh, 112 bands, 100 eV screening cutoff): 28 s on 4 vCPUs (Intel Xeon).", "G₀W₀@PBE quasiparticle energies with the basis correction, with their ground state (3 atoms, 5×5×5 k-mesh, 98 bands, 101 eV screening cutoff): 29 s on 4 vCPUs (Intel Xeon).", "G₀W₀@PBE quasiparticle energies with the basis correction and off-diagonal terms, with their ground state (3 atoms, 5×5×5 k-mesh, 120 bands, 101 eV screening cutoff): 31 s on 4 vCPUs (Intel Xeon).", "r²SCAN single point with band energies, 2 runs (3 atoms, 6×6×6 k-mesh): 4 s (bands at 12 k-points) and 4 s (bands at 5 k-points) on 4 vCPUs (Intel Xeon).", "r²SCAN+SOC single point with band energies (3 atoms, 6×6×6 k-mesh, with a search for the band edges over many further k-points): 4 s on 4 vCPUs (AMD EPYC).", "Together these used 7.9 vCPU-minutes."]}}